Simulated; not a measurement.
{"formula": "BaDy2PdO5", "space_group": "P4/mbm", "property": "shifts of the vibrations at Γ with pressure", "method": {"name": "harmonic modes at Γ, from force constants by perturbation theory in r²SCAN, in cells with 2% less and more volume, with the shape and atoms relaxed", "program": "Our DFT code, with our own scripts for the modes and their slopes", "known_error": "In our tests on 14 insulators without moments, half of 62 measured slopes, all under 10 cm⁻¹ per GPa, were met within 0.4, and nine in ten within 1.1."}, "notes": ["A Grüneisen parameter is −d ln ν/d ln V, and a slope is that times the frequency over the bulk modulus, both at zero pressure and 0 K.", "In our tests, two codes' Grüneisen parameters differed by up to 0.15 for lines above 170 cm⁻¹, and mostly by up to 0.4 for those from 90 to 150, and none under 90 was compared. For a line near 90 cm⁻¹ that pressure softens fast, they were −5.9 and −4.4.", "Polar modes are taken at their transverse frequencies.", "Our tests of these vibrations against measurement had no crystal with a partly filled 4f shell in the core.", "The remaining notes are on the crystal's structure and ground state.", "Dy is calculated as trivalent, with its 4f electrons held in the core, so their moment and levels are left out. Its PAW file is pslibrary's, regenerated with an added f projector that was set by agreement with VASP.", "The gap in r²SCAN is usually too narrow, but the 4f levels that are left out, above all Pr's and Tb's, can really lie inside a wide gap, and make the real one narrower still."], "structure": {"cell": {"a": 6.512, "c": 5.855}, "sites": [["Ba", "2a", 0, 0, 0], ["Dy", "4h", 0.1731, 0.6731, 0.5], ["Pd", "2d", 0, 0.5, 0], ["O", "2b", 0, 0, 0.5], ["O", "8k", 0.3591, 0.8591, 0.259]], "relaxed_in": "r²SCAN", "starting_structure": "a measured one from the Crystallography Open Database"}, "values": {"highest_mode_slope_cm-1_per_GPa": 5.8, "highest_mode_gruneisen_parameter": 1.22, "least_gruneisen_parameter_of_modes_from_50_cm-1": 0.75, "modes": [{"frequency_cm-1": 72, "symmetry": "B1g", "allowed_in": "Raman", "gruneisen_parameter": 4.4, "slope_cm-1_per_GPa": 2.1, "kinetic_energy_and_motion": "Dy 100%"}, {"frequency_cm-1": 89, "symmetry": "A1u", "allowed_in": "neither Raman nor infrared", "gruneisen_parameter": 3.1, "slope_cm-1_per_GPa": 1.9, "kinetic_energy_and_motion": "Ba 100%"}, {"frequency_cm-1": 94, "symmetry": "Eu", "allowed_in": "infrared", "gruneisen_parameter": 1.7, "slope_cm-1_per_GPa": 1.1, "kinetic_energy_and_motion": "Ba 73%, Pd 17%"}, {"frequency_cm-1": 94, "symmetry": "A2u", "allowed_in": "infrared", "gruneisen_parameter": 3.8, "slope_cm-1_per_GPa": 2.4, "kinetic_energy_and_motion": "Ba 73%"}, {"frequency_cm-1": 102, "symmetry": "Eu", "allowed_in": "infrared", "gruneisen_parameter": 2.5, "slope_cm-1_per_GPa": 1.7, "kinetic_energy_and_motion": "Ba 73%, Dy 26%"}, {"frequency_cm-1": 112, "symmetry": "B1u", "allowed_in": "neither Raman nor infrared", "gruneisen_parameter": 2.0, "slope_cm-1_per_GPa": 1.5, "kinetic_energy_and_motion": "Dy 98%"}, {"frequency_cm-1": 114, "symmetry": "Eg", "allowed_in": "Raman", "gruneisen_parameter": 3.5, "slope_cm-1_per_GPa": 2.6, "kinetic_energy_and_motion": "Dy 85%, O 15%"}, {"frequency_cm-1": 136, "symmetry": "Eu", "allowed_in": "infrared", "gruneisen_parameter": 3.3, "slope_cm-1_per_GPa": 3.0, "kinetic_energy_and_motion": "Pd 38%, Dy 27%, Ba 19%"}, {"frequency_cm-1": 141, "symmetry": "A1u", "allowed_in": "neither Raman nor infrared", "gruneisen_parameter": 2.9, "slope_cm-1_per_GPa": 2.7, "kinetic_energy_and_motion": "O 100%"}, {"frequency_cm-1": 145, "symmetry": "Eu", "allowed_in": "infrared", "gruneisen_parameter": 2.5, "slope_cm-1_per_GPa": 2.4, "kinetic_energy_and_motion": "Dy 55%, Pd 33%"}, {"frequency_cm-1": 152, "symmetry": "A1g", "allowed_in": "Raman", "gruneisen_parameter": 2.4, "slope_cm-1_per_GPa": 2.5, "kinetic_energy_and_motion": "Dy 100%"}, {"frequency_cm-1": 155, "symmetry": "A2g", "allowed_in": "neither Raman nor infrared", "gruneisen_parameter": 3.0, "slope_cm-1_per_GPa": 3.1, "kinetic_energy_and_motion": "Dy 87%"}, {"frequency_cm-1": 162, "symmetry": "Eg", "allowed_in": "Raman", "gruneisen_parameter": 3.6, "slope_cm-1_per_GPa": 3.9, "kinetic_energy_and_motion": "O 85%"}, {"frequency_cm-1": 172, "symmetry": "B1u", "allowed_in": "neither Raman nor infrared", "gruneisen_parameter": 1.92, "slope_cm-1_per_GPa": 2.2, "kinetic_energy_and_motion": "Pd 71%, O 27%"}, {"frequency_cm-1": 192, "symmetry": "Eu", "allowed_in": "infrared", "gruneisen_parameter": 2.13, "slope_cm-1_per_GPa": 2.7, "kinetic_energy_and_motion": "Pd 45%, Dy 27%, O 20%"}, {"frequency_cm-1": 206, "symmetry": "A2u", "allowed_in": "infrared", "gruneisen_parameter": 1.9, "slope_cm-1_per_GPa": 2.6, "kinetic_energy_and_motion": "Pd 36%, Dy 34%, O 27%"}, {"frequency_cm-1": 224, "symmetry": "B2g", "allowed_in": "Raman", "gruneisen_parameter": 1.43, "slope_cm-1_per_GPa": 2.1, "kinetic_energy_and_motion": "Dy 98%"}, {"frequency_cm-1": 228, "symmetry": "Eu", "allowed_in": "infrared", "gruneisen_parameter": 2.0, "slope_cm-1_per_GPa": 3.0, "kinetic_energy_and_motion": "O 76%, Pd 21%"}, {"frequency_cm-1": 239, "symmetry": "B1g", "allowed_in": "Raman", "gruneisen_parameter": 2.19, "slope_cm-1_per_GPa": 3.5, "kinetic_energy_and_motion": "O 100%"}, {"frequency_cm-1": 246, "symmetry": "B2u", "allowed_in": "neither Raman nor infrared", "gruneisen_parameter": 2.0, "slope_cm-1_per_GPa": 3.3, "kinetic_energy_and_motion": "O 100%"}, {"frequency_cm-1": 263, "symmetry": "Eg", "allowed_in": "Raman", "gruneisen_parameter": 1.62, "slope_cm-1_per_GPa": 2.9, "kinetic_energy_and_motion": "O 100%"}, {"frequency_cm-1": 293, "symmetry": "A2u", "allowed_in": "infrared", "gruneisen_parameter": 0.8, "slope_cm-1_per_GPa": 1.6, "kinetic_energy_and_motion": "O 86%"}, {"frequency_cm-1": 308, "symmetry": "A2g", "allowed_in": "neither Raman nor infrared", "gruneisen_parameter": 1.04, "slope_cm-1_per_GPa": 2.1, "kinetic_energy_and_motion": "O 87%"}, {"frequency_cm-1": 322, "symmetry": "Eu", "allowed_in": "infrared", "gruneisen_parameter": 1.39, "slope_cm-1_per_GPa": 3.0, "kinetic_energy_and_motion": "O 88%"}, {"frequency_cm-1": 346, "symmetry": "Eu", "allowed_in": "infrared", "gruneisen_parameter": 1.97, "slope_cm-1_per_GPa": 4.5, "kinetic_energy_and_motion": "O 91%"}, {"frequency_cm-1": 371, "symmetry": "A2u", "allowed_in": "infrared", "gruneisen_parameter": 0.91, "slope_cm-1_per_GPa": 2.2, "kinetic_energy_and_motion": "O 76%, Pd 24%"}, {"frequency_cm-1": 372, "symmetry": "B1u", "allowed_in": "neither Raman nor infrared", "gruneisen_parameter": 0.75, "slope_cm-1_per_GPa": 1.9, "kinetic_energy_and_motion": "O 84%, Pd 16%"}, {"frequency_cm-1": 375, "symmetry": "A1u", "allowed_in": "neither Raman nor infrared", "gruneisen_parameter": 1.05, "slope_cm-1_per_GPa": 2.6, "kinetic_energy_and_motion": "O 100%"}, {"frequency_cm-1": 396, "symmetry": "A1g", "allowed_in": "Raman", "gruneisen_parameter": 0.81, "slope_cm-1_per_GPa": 2.1, "kinetic_energy_and_motion": "O 100%"}, {"frequency_cm-1": 404, "symmetry": "B2g", "allowed_in": "Raman", "gruneisen_parameter": 0.87, "slope_cm-1_per_GPa": 2.4, "kinetic_energy_and_motion": "O 99%"}, {"frequency_cm-1": 442, "symmetry": "Eu", "allowed_in": "infrared", "gruneisen_parameter": 1.51, "slope_cm-1_per_GPa": 4.5, "kinetic_energy_and_motion": "O 98%"}, {"frequency_cm-1": 594, "symmetry": "B1u", "allowed_in": "neither Raman nor infrared", "gruneisen_parameter": 1.74, "slope_cm-1_per_GPa": 6.9, "kinetic_energy_and_motion": "O 87%; stretches Pd–O"}, {"frequency_cm-1": 605, "symmetry": "A2u", "allowed_in": "infrared", "gruneisen_parameter": 1.67, "slope_cm-1_per_GPa": 6.7, "kinetic_energy_and_motion": "O 90%; stretches Pd–O"}, {"frequency_cm-1": 619, "symmetry": "Eg", "allowed_in": "Raman", "gruneisen_parameter": 1.6, "slope_cm-1_per_GPa": 6.6, "kinetic_energy_and_motion": "O 100%; stretches Pd–O"}, {"frequency_cm-1": 670, "symmetry": "Eu", "allowed_in": "infrared", "gruneisen_parameter": 1.35, "slope_cm-1_per_GPa": 6.0, "kinetic_energy_and_motion": "O 91%; stretches Pd–O"}, {"frequency_cm-1": 704, "symmetry": "A1g", "allowed_in": "Raman", "gruneisen_parameter": 1.24, "slope_cm-1_per_GPa": 5.8, "kinetic_energy_and_motion": "O 100%; stretches Pd–O"}, {"frequency_cm-1": 716, "symmetry": "B2g", "allowed_in": "Raman", "gruneisen_parameter": 1.22, "slope_cm-1_per_GPa": 5.8, "kinetic_energy_and_motion": "O 99%; stretches Pd–O"}], "bulk_modulus_GPa": 150, "percent_change_of_axes_for_1_percent_of_volume": {"a": 0.36, "c": 0.28}}, "ground_state": {"method": "r²SCAN", "program": "our DFT code", "energy_above_hull_meV_per_atom": 0, "magnetic_order_without_4f_moments": "none"}, "notes_on_the_results": {"notes": ["A separate calculation of its harmonic spectrum, by frozen waves, found no imaginary mode at its own wavevectors."]}, "run_times": {"this_property": ["Our DFT code, r²SCAN relaxation in a fixed cell, 5 runs (18 atoms, 144 k-points): from 11 s (1 step) to 20 s (4 steps) on 16 vCPUs (AMD EPYC), summing to 79 s.", "Our DFT code, r²SCAN DFPT Γ-point phonons with their ground state, 3 runs (18 atoms, 54 k-points): 1.9 to 4.4 min each on 16 vCPUs, summing to 10 min.", "Together these used 3.1 vCPU-hours."]}}